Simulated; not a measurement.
{"formula": "WO2Cl2", "space_group": "Pmc2_1", "property": "point defect", "of": {"defect": "F on O's site", "site": ["O", "2a", 0, 0.4925, 0.483]}, "method": {"name": "r²SCAN+rVV10 supercell at one k-point, searched from several starting structures in PBEsol, relaxed in VASP, given its energies by single points in our DFT code, corrected for its size, and set against HSE06's band edges", "program": "VASP 6.6.1 for the supercells' structures, with our DFT code for their energies, our DFT code for the band edges and the permittivity, and pydefect 0.10.1 for the correction", "known_error": "Twenty donors' levels were 0.15 eV from measured ones on average, but the seven deeper than 0.1 eV were 0.4 off and the worst 1.4; formation energies were 0.5 eV off for Schottky and Frenkel pairs, nearly all in halides, and a like calculation of neutral oxygen vacancies was 0.8 eV off. All those tests but the oxygen vacancies' had VASP's energies for the supercells, and not our DFT code's. The cells weren't relaxed again in our DFT code, which would usually change the energies only slightly. A capture's relaxation and emission peak are more sensitive to that."}, "notes": ["Charges from +1 to −3 were calculated, in a supercell of 50 atoms whose images lie 10.9 Å apart. There, at one mean-value k-point, away from Γ, VASP relaxed 19 defect structures with PBEsol, and then, with r²SCAN+rVV10, the best at each charge that the defect held. A relaxation stops, often at its first step in the second functional, once it is predicted to gain under 4 meV more in the first or 8 meV in the second, and that gain is counted. One that runs out of steps may have up to 50 meV left. The size correction (after Kumagai and Oba) uses a static permittivity of 3.9 to 8.9 by axis. Of two sites it is on the one that is lowest at a charge of +1, by 0.01 eV in PBEsol. Its other charges were started only there, and on another site its levels may differ.", "Only the nearest neighbours are listed, so longer bonds may be left out. In such a compound of W, HSE06's gap may be too wide as well as too narrow, and the levels' depths err with it. The edges' error also passes into the formation energies of charged states, and of those with a shallow or localised carrier.", "The remaining notes are on the crystal's structure and ground state.", "The gap in r²SCAN+rVV10 is typically 20 to 30% too narrow, by our tests."], "caution": "Some of these results are doubtful; see the notes after them.", "structure": {"cell": {"a": 7.978, "b": 3.865, "c": 7.623}, "sites": [["W", "2a", 0, 0.0554, 0], ["O", "2a", 0, 0.0071, 0.2308], ["O", "2a", 0, 0.4925, 0.483], ["Cl", "4c", 0.2838, 0.0165, 0.4664]], "relaxed_in": "r²SCAN+rVV10", "starting_structure": "a calculated one from the Materials Project"}, "values": {"host_band_gap_eV": 3.2, "stable_charges": [1, 0], "further_charges_may_be_stable": true, "transition_levels": [{"charges": "+1/0", "above_valence_band_eV": 2.26, "below_conduction_band_eV": 0.93, "kind": "electron localised at the defect"}], "formation_energy_with_fermi_level_at_valence_band_top_eV": {"+1": -2.51, "0": -0.25, "-2": 6.62}, "formation_energy_with_fermi_level_in_mid_gap_eV": -0.91, "growth_for_these_energies": {"chemical_potentials_from_elements_at_0_K_eV": {"F": -3.2, "O": -2.54}, "in_equilibrium_with": ["solid WOCl₄ from the Materials Project", "solid W₁₇O₄₇ from the Materials Project", "solid WO₂F₂ from the Materials Project"]}, "unpaired_electrons": {"+1": 0, "0": 1}, "capture_of_a_carrier": {"charge_before": 0, "captures": "hole", "zero_phonon_line_eV": 2.26, "relaxation_energy_eV": 0.44, "mean_phonon_energy_meV": 79, "huang_rhys_factor": 5.5, "classical_barrier_to_nonradiative_capture_eV": 1.92, "emission_peak_if_radiative_eV": 1.83, "emission_width_at_300_K_eV": 0.46}}, "ground_state": {"method": "r²SCAN+rVV10", "program": "our DFT code", "energy_above_hull_meV_per_atom": 17, "magnetic_order": "none"}, "notes_on_the_results": {"notes": ["Its formation energy is below zero at every Fermi level, so either the crystal takes up this defect in bulk, or a competing phase that would limit it isn't listed.", "Aligned by the mean electrostatic potential, HSE06's valence-band top lies 0.54 eV below r²SCAN+rVV10's, and its conduction-band bottom 0.24 eV above r²SCAN+rVV10's, whose gap is 2.41 eV with the supercell's settings. These values leave out spin–orbit coupling, which narrows the ground state's gap by 0.07 eV. Unless it is said below, a deep level stays put while those edges move, so its depth changes by that edge's shift.", "The formation energies and levels are from single points in our DFT code with r²SCAN+rVV10, at the same k-point, on the structures that VASP relaxed: the perfect cell's and the defect's at charges of +1, 0, −1, −2 and −3, and also as the trapped electron distorts it. The elements' energies are our DFT code's too, as the chemical potentials are. The structures, the spins, the orbitals that decide which states count and the relaxation that follows a capture are VASP's. So are r²SCAN's own gap and band edges above, and the energy by which the perfect crystal traps a carrier, which therefore compares only roughly with the energies here.", "At the level (+1/0) the electron is localised on a single W (one with 2 Cl and 4 O neighbours). Its energy is taken from the orbital that it fills, in the distorted cell with that orbital empty, since r²SCAN would spread it out, and moves with the conduction-band bottom from r²SCAN to HSE06. It isn't known whether the defect can turn negative, since no starting structure put a second electron into the first one's distortion.", "At a charge of +1, it has 2 W at 2.03 to 2.17 Å, where O had 2 W at 1.75 to 2.12 Å. At a charge of 0 the defect has the localised electron. 47% of its orbital is on one W, with 24% in all on two more W and 16% in all on two Cl nearby. The first W's 4 bonds to O, of 1.75 to 2.04 Å, change by between −0.02 and +0.08 Å, and its 2 bonds to Cl, of 2.29 Å, lengthen by 0.03 Å.", "By these energies the crystal can't form from Cl₂ and O₂ at 1000 K and 1 bar (−1.20 eV for Cl and −1.10 eV for O), so the growth that needs the least of those gases is taken, whether or not it is the best.", "At a charge of 0 the defect can capture a hole from the valence-band top, which frees 2.26 eV. The atoms then move, by 1.5 amu^½ Å in mass-weighted distance, and give 0.44 eV to phonons, so the emission peaks at 1.83 eV. Of that relaxation, 0.27 eV is the correction for the cell's size, mostly for the ions' polarisation beyond it. The motion and its forces are only those within the cell. By the forces that set off that motion, the phonons' mean energy is 79 meV, and so the Huang–Rhys factor is 5.5. That makes the band 0.44 eV wide at half its height in the cold, and 0.46 eV at 300 K. The two states' parabolas cross 1.9 eV up, which is the classical barrier to capture without light. Any error in HSE06's gap passes into these energies. Stiff modes rule the phonons' mean energy, so the Huang–Rhys factor is a lower bound. The hole is taken from its band's edge, though by this method it first traps itself in this crystal, by 0.69 eV, which would lower the zero-phonon line by as much. In our tests in GaN, this method's emission peaks were 0.15 to 0.9 eV too low.", "At a charge of −1 the extra electrons spread widely from each of the search's usual starting structures that settled in PBEsol, whose conduction band lies too low. So four distorted starting structures were relaxed again at a k-point where that band lies 0.17 eV higher. None gave a settled structure with those electrons localised in the gap. A DX centre isn't ruled out.", "With the Fermi level less than 2.51 eV above the valence-band top its energy is below zero, so it would form until it had pushed the Fermi level back.", "The remaining notes are on the crystal's structure and ground state.", "The crystal lies 17 meV per atom above another structure of this formula, one from our own calculations in space group Cc."]}, "run_times": {"this_property": ["Our DFT code, r²SCAN single point, 2 runs (10 atoms): 11 s (40 k-points) and 18 s (160 k-points) on 4 vCPUs (AMD EPYC).", "Our DFT code, r²SCAN single point with band energies, 2 runs (10 atoms, 40 k-points): 12 s (bands at 20 k-points) and 24 s (bands at 69 k-points) on 4 vCPUs (AMD EPYC).", "Our DFT code, HSE06 single point with band energies (10 atoms, 54 k-points, bands at 4 k-points): 63 s on 16 vCPUs (AMD EPYC).", "Our DFT code, r²SCAN single point with band energies (10 atoms, 108 k-points, bands at 4 k-points): 10 s on 4 vCPUs (AMD EPYC).", "Our DFT code, r²SCAN DFPT Γ-point phonons, permittivity and Born charges with their ground state (10 atoms, 72 k-points, further k-points of its own for the field's response): 33 s on 16 vCPUs (AMD EPYC).", "pydefect, finite-size charge corrections, 25 runs: 2 to 3 s each on 4 vCPUs (AMD EPYC), summing to 58 s.", "Our DFT code, r²SCAN+rVV10 single point, 7 runs (50 atoms, 1 k-point): from 38 s (charged cell) to 80 s (spin-polarised) on 4 vCPUs (Intel Xeon), summing to 6.0 min.", "Our DFT code, r²SCAN+rVV10 single point with band energies, 2 runs (10 atoms, 108 k-points): 33 s (bands at 15 k-points) and 39 s (bands at 4 k-points) on 4 vCPUs (Intel Xeon).", "Its runs, timed or not, include those on the perfect crystal, and any on an element, but not those behind its hull of competing phases."]}}